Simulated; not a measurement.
{"formula": "Nb4NiP", "space_group": "P4/mcc", "property": "surface energy and work function", "of": {"face": "(1 0 0)", "terminations": ["P, with Nb at 0.99 Å beneath it as cut", "Nb, with Nb at 1.08 Å and Ni at 2.08 Å beneath it as cut"]}, "method": {"name": "r²SCAN on a slab", "program": "dft", "known_error": "In our r²SCAN tests, work functions were 0.2 eV too low on average and up to 0.7 (37 faces of 16 crystals), and five elements' mean surface energies within 21% of measurement; compounds' are untested."}, "notes": ["The surface stress is rough: in our test on one face of a metal, it went from 0.8 to 1.9 N/m with the mesh and the thickness.", "The cut breaks 32.8 Nb–Nb (2.82 to 3.25 Å) and 26.2 Nb–P (2.61 Å) bonds per nm², for the two new faces together.", "The slab's two sides differ, so its energy and stress are their means, and any pair of numbers is in the order of the terminations.", "The slab is bare and stoichiometric. A learned potential (PET-OMat) chose its cut and starting positions, from which r²SCAN relaxed it, with its middle held. A reconstruction may have been missed, and no other thickness was tried.", "The remaining notes are on the crystal's structure and ground state.", "A real form can lie above another if it is made at high pressure or temperature. DFT can also misrank two forms, as r²SCAN puts rutile above anatase, and hcp Co above bcc."], "caution": "The crystal's structure or ground state is in some doubt; see the notes after the results.", "structure": {"cell": {"a": 6.142, "c": 4.963}, "sites": [["Nb", "8m", 0.1625, 0.3381, 0], ["Ni", "2a", 0, 0, 0.25], ["P", "2c", 0.5, 0.5, 0.25]], "relaxed_in": "r²SCAN", "starting_structure": "a calculated one from the Materials Project", "slab": {"atoms": 24, "thickness_A": 12.3, "surface_cell": {"a": 4.96, "b": 6.14, "gamma": 90.0}}}, "values": {"mean_surface_energy_J_per_m2": 2.59, "work_function_eV": [4.45, 3.62], "mean_tensile_surface_stress_averaged_over_directions_N_per_m": 2.8, "outer_atoms_move_out_from_slab_middle_A": [{"P": -0.1}, {"Nb": -0.14}]}, "ground_state": {"method": "r²SCAN", "program": "dft", "energy_above_hull_meV_per_atom": 107, "magnetic_order": "none"}, "notes_on_the_results": {"notes": ["Another cut of this face gives 2.36 J/m².", "The remaining notes are on the crystal's structure and ground state.", "The crystal lies 107 meV per atom above another structure of this formula, one from our own calculations in space group P4/nbm."]}, "run_times": {"this_property": ["The learned potential PET-OMat, first guess at the structure, which DFT may not use (12 atoms): 8 s on 4 vCPUs (AMD EPYC).", "The learned potential PET-OMat, screening and relaxations of candidate slabs, 3 runs (at most 112 atoms): from 30 s (1 face) to 3.7 min (13 faces) on 16 vCPUs, summing to 4.8 min.", "r²SCAN relaxation in a fixed cell, 3 runs (cell with vacuum): from 65 s (36 atoms, 36 k-points, 7 steps) to 4.7 min (72 atoms, 18 k-points, 8 steps) on 16 vCPUs (Intel Xeon), summing to 7.7 min.", "r²SCAN single point, 4 runs: from 51 s (36 atoms, 81 k-points, cell with vacuum) to 4.9 min (72 atoms, 45 k-points, cell with vacuum) on 16 vCPUs (Intel Xeon), summing to 9.1 min.", "r²SCAN single point, 5 runs: from 24 s (12 atoms, 1,134 k-points) to 3.6 min (24 atoms, 99 k-points, cell with vacuum) on 4 vCPUs, summing to 6.1 min.", "r²SCAN relaxation in a fixed cell, 2 runs (24 atoms, 48 k-points, cell with vacuum): 97 s (5 steps) and 1.7 min (8 steps) on 4 vCPUs.", "Together these used 6.4 vCPU-hours.", "These runs were for 5 cuts of its faces together."]}}